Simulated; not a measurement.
{"formula": "Ca3Ni3Cu", "space_group": "Cmcm", "property": "optical response and colour of a metal", "method": {"name": "r²SCAN", "program": "dft", "known_error": "In our tests on 21 metals, its reflectance near 633 nm missed the measured one by 4 percentage points in the median, but by 19 to 28 in copper, TiN and AuAl₂, and in an earlier test by 38 in VN."}, "notes": ["The spectrum is that of independent particles, without local fields or spin–orbit coupling. The free electrons' damping isn't calculated, but taken as 0.1 eV. The transitions between bands are smeared by 0.1 eV, and their lifetimes, which would smooth peaks and dips, are left out.", "A reflectance is a flat surface's at normal incidence, and the colour is that of its mirror reflection in daylight. They and ε are means over polarisations. The film is free-standing and has that mean ε, and the sunlight is AM1.5G. The sphere is far smaller than the wavelength, and a value for a range is a mean over photon energy.", "The lowest plasmon is taken as the first energy at which ε₁ rises through zero with an ε₂ under 2, or under 5 if that zero is sharp. The strongest peak of energy loss can lie far higher."], "structure": {"cell": {"a": 4.192, "b": 10.116, "c": 12.648}, "sites": [["Ca", "4c", 0, 0.0153, 0.25], ["Ca", "8f", 0, 0.2733, 0.6035], ["Ni", "4c", 0, 0.3287, 0.25], ["Ni", "8f", 0, 0.4372, 0.0842], ["Cu", "4a", 0, 0, 0]], "relaxed_in": "r²SCAN", "starting_structure": "a calculated one from the Alexandria database"}, "values": {"unscreened_plasma_energy_of_free_electrons_eV": 3.0, "least_unscreened_plasma_energy_over_polarisations_eV": 2.79, "polarisation_of_plasmon_and_onset": "along c", "lowest_plasmon_eV": 7.95, "interband_onset_eV": null, "reflectance_percent": {"450 nm": 51, "550 nm": 52, "633 nm": 52, "650 nm": 51}, "permittivity_at_633_nm": {"ε1": -1.6, "ε2": 16}, "interband_ε2": {"0.5 eV": 41, "0.75 eV": 38, "1 eV": 31, "1.25 eV": 27, "1.5 eV": 20, "2 eV": 15, "3 eV": 9.8, "5 eV": 3.6}, "plasmonic_quality_−ε1/ε2_at_633_nm": 0.1, "colour_CIELAB": {"L*": 77, "a*": 0, "b*": 1, "C*": 1}, "sunlight_absorbed_by_an_opaque_piece_percent": 44, "daylight_through_a_10_nm_film_percent": 31, "width_of_hyperbolic_range_eV": 0.0, "absorption_of_a_small_sphere_in_water_um2_per_um3": {"400 to 700 nm": 20, "700 to 1350 nm": 6.5}, "mean_interband_ε2_from_800_to_2500_nm": 31}, "ground_state": {"method": "r²SCAN", "program": "dft", "energy_above_hull_meV_per_atom": 25, "magnetic_order": "none"}, "notes_on_the_results": {"notes": ["The free electrons' plasma energy is 3.00 eV (2.8 along a, 2.9 along b and 3.3 along c). The plasmon is given for light polarised along c, where the crystal conducts best. With the transitions between bands, the lowest plasmon lies at 7.95 eV, where that polarisation's ε₁ rises through zero and ε₂, with the free electrons' part, is 1.4. By axis, the lowest plasmons are: none under 8 eV (a zero at 6.29 eV is too damped) along a, none under 8 eV (a zero at 0.70 eV is too damped) along b and 7.95 eV along c.", "For light polarised along c, the ε₂ of the transitions between bands is already over 1 at 0.3 eV, the lowest energy that is looked at, so no onset is given. A clear window, in which it stays under 1 just above the plasmon, is looked for only where the plasmon lies under 5 eV.", "At 633 nm, by axis, ε is −3.2 + 18i along a, 2.3 + 14i along b and −3.9 + 15i along c. Depending on the polarisation, it reflects 55% along a, 45% along b and 55% along c, a contrast of 11 points by the unrounded values.", "The absorption of a small sphere of it in water has no strong, clear peak between 0.5 and 5 eV, but rises to 135 μm² per μm³ by 5 eV. The sphere's plasmon needs ε₁ near −3.5 and a small ε₂.", "From 0.91 eV to 3.34 eV, ε₁ is negative for one polarisation and positive for another, and that is the widest of several such stretches. But to count as hyperbolic it has to be larger in size than ε₂ in both, and no such range is 0.05 eV wide. Within that stretch it comes nearest at 1.84 eV, where ε is −2.6 + 17i along a, 2.9 + 13i along b and −4.6 + 15i along c."]}, "run_times": {"this_property": ["r²SCAN single point with independent-particle optics (14 atoms, 288 k-points, 144-point k-mesh for the optics, 242 bands, k·p interpolation between the k-points): 91 s on 16 vCPUs (AMD EPYC)."]}}